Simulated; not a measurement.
{"material": "amorphous Si₇₇Al₂₃ oxide", "family": "silicate glasses and oxynitrides", "design": {"base": "Si", "second": "Al", "second_percent": 23, "third": null, "third_percent": 0, "fourth": null, "fourth_percent": 0, "nitrogen": 0}, "nominal_atomic_percent": {"Al": 7.97, "O": 65.34, "Si": 26.69}, "method": "One cell of this glass, which learned potentials quenched from the melt and DFT then relaxed. One cell's values scatter about the glass's. Springs kept the hot anions from pairing. So fast a quench leaves more disorder than a real glass has, and the composition may really crystallise or unmix. VASP then calculated the cells in r²SCAN+rVV10 at one k-point, without spin. A cell counts as relaxed if no force is over 0.15 eV/Å. A learned potential proposes how the ions follow a strain or a field, and directions in which it slides are pinned. That can leave one cell's modulus a fifth too high. The moduli are Voigt's averages, an upper bound. Neighbours are counted within 1.32 times the cation's usual distance to its three nearest anions, and their means are over the cations. The mean bond length averages each kind of bond's median. The formation energy is from the elements' crystals and molecules, whose runs had their own cutoff and k-meshes, with no correction. The electrons' responses are plain r²SCAN's. The spectrum is of independent electrons on a finer mesh, with the empty bands raised by HSE06's shift. Tauc's line is fitted where α is 30,000 to 200,000 per cm, and no gap is given where it ends well below the cells' lowest transitions. The index is at 633 nm, from ε∞ in a finite field, with that spectrum's dispersion.", "check_against_measurements": {"summary": "Against measurements on dense films and bulk glasses of oxides and oxynitrides, this method's mean error, and its root-mean-square error in a change, were: density 1% low and 5% (45 cases); Young's modulus 18% low and 21% (29 cases); index 1% high and 3% (34 cases); dielectric constant κ 3% low and 37% (76 cases); Tauc gap 13% low and 23% (31 cases, and 1 with no value). Over amorphous materials of all sorts, they were 1% high and 2% for 50 bond lengths, and 1% high and 13% for 53 coordination numbers. No formation energy or thermal conductivity was compared.", "properties": {"density": {"bar": "met", "least_change_taken_as_resolved": "12%"}, "Young's modulus": {"bar": "missed, with an error in a change of 21% (23% among films), against a bar of 11% and 64% for predicting no change", "least_change_taken_as_resolved": "26%"}, "refractive index": {"bar": "missed, with an error in a change of 4.1% among films, against a bar of 3.5% and 19% for predicting no change", "least_change_taken_as_resolved": "7%"}, "dielectric constant κ": {"bar": "missed, with an error in a change of 37% (45% among films), against a bar of 15% and 90% for predicting no change", "least_change_taken_as_resolved": "57%"}, "Tauc gap": {"bar": "missed, with an error in a change of 23%, against a bar of 9% and 39% for predicting no change", "least_change_taken_as_resolved": "26%"}, "mean bond length": {"bar": "missed, with an error in a change of 2.7% among films, against a bar of 2% and 22% for predicting no change", "least_change_taken_as_resolved": "4%"}, "mean coordination number": {"bar": "missed, with an error in a change of 13% (15% among films), against a bar of 10% and 69% for predicting no change", "least_change_taken_as_resolved": "17%"}}}, "atoms_in_the_cell": {"Al": 8, "O": 64, "Si": 26}, "density_g_per_cm3": 2.236, "youngs_modulus_gpa": 69.989, "mean_coordination": 3.971, "mean_bond_length_angstrom": 1.644, "formation_energy_ev_per_atom": -2.991, "bulk_modulus_gpa": 38.215, "shear_modulus_gpa": 29.29, "failures": [], "structure_from_the_learned_potential": {"cubic_cell_side_angstrom": 11.372, "positions_angstrom": {"Al": [[9.462, 10.978, 11.067], [7.419, 7.507, 7.253], [3.171, 6.016, 6.866], [1.97, 3.734, 6.44], [9.873, 6.968, 0.767], [3.023, 7.291, 9.739], [10.401, 3.063, 2.254], [2.696, 0.914, 7.446]], "O": [[6.967, 6.0, 7.963], [2.6, 8.926, 10.146], [3.684, 11.331, 10.624], [9.563, 7.408, 10.516], [1.337, 2.134, 7.0], [10.494, 8.84, 6.047], [5.569, 0.91, 0.748], [6.909, 7.853, 10.278], [8.616, 3.559, 9.924], [8.85, 8.162, 8.16], [10.047, 1.701, 3.185], [4.147, 10.025, 8.332], [11.078, 11.164, 10.307], [6.352, 6.235, 0.902], [7.07, 1.451, 2.801], [2.352, 8.329, 1.684], [1.922, 11.134, 8.715], [9.46, 10.248, 1.299], [10.911, 10.938, 4.536], [8.356, 0.306, 4.704], [11.282, 7.448, 1.54], [7.298, 3.026, 0.723], [5.489, 6.751, 4.999], [3.822, 2.07, 8.097], [5.09, 3.088, 2.132], [3.333, 0.308, 5.977], [11.089, 6.841, 7.603], [8.776, 4.166, 7.44], [6.165, 8.605, 7.609], [4.24, 8.938, 5.891], [1.539, 6.419, 9.648], [8.971, 5.566, 1.287], [3.735, 4.26, 6.735], [3.583, 1.704, 3.804], [3.833, 10.507, 1.791], [8.298, 7.899, 1.642], [10.31, 1.822, 5.742], [1.672, 6.242, 3.114], [4.466, 6.658, 10.425], [0.004, 4.3, 2.8], [4.248, 8.363, 3.363], [6.124, 3.543, 7.828], [4.99, 8.458, 0.799], [3.671, 7.375, 7.96], [10.857, 4.794, 9.125], [11.13, 0.112, 7.54], [7.349, 5.94, 3.333], [5.624, 0.037, 4.482], [9.458, 8.952, 3.653], [1.546, 4.147, 4.879], [10.462, 2.439, 8.347], [6.997, 4.72, 5.626], [0.682, 8.609, 3.815], [8.584, 1.068, 10.935], [11.326, 9.186, 8.557], [8.58, 9.887, 10.057], [7.954, 7.202, 5.638], [5.145, 2.209, 5.818], [2.604, 3.865, 2.527], [1.616, 5.174, 7.442], [10.005, 2.968, 0.638], [3.009, 6.762, 5.341], [3.098, 1.598, 1.253], [7.268, 10.133, 2.852]], "Si": [[4.204, 7.711, 4.819], [6.992, 6.167, 4.875], [3.573, 2.602, 2.452], [4.045, 0.371, 0.771], [4.612, 8.749, 7.44], [8.424, 8.34, 9.891], [5.685, 7.297, 11.237], [4.773, 2.991, 7.173], [1.131, 7.655, 2.54], [8.639, 2.615, 11.25], [9.648, 3.783, 8.737], [9.888, 0.833, 4.502], [7.061, 0.127, 3.724], [10.766, 9.317, 4.507], [0.551, 5.841, 8.551], [6.276, 2.129, 1.569], [7.662, 6.316, 1.823], [1.452, 4.663, 3.359], [11.077, 1.652, 7.119], [3.86, 8.889, 1.885], [4.418, 0.998, 5.002], [3.144, 10.28, 9.57], [10.439, 8.293, 7.546], [7.224, 4.605, 7.241], [8.626, 9.388, 2.341], [0.23, 10.734, 8.895]]}}, "structure_relaxed_by_dft": {"cubic_cell_side_angstrom": 11.352, "positions_angstrom": {"Al": [[9.435, 10.966, 11.047], [7.405, 7.504, 7.227], [3.156, 6.01, 6.846], [1.964, 3.723, 6.443], [9.859, 6.96, 0.764], [3.024, 7.276, 9.718], [10.388, 3.044, 2.238], [2.676, 0.912, 7.442]], "O": [[6.935, 6.003, 7.938], [2.606, 8.907, 10.133], [3.686, 11.315, 10.602], [9.556, 7.394, 10.49], [1.321, 2.129, 6.995], [10.478, 8.827, 6.032], [5.575, 0.922, 0.749], [6.905, 7.843, 10.256], [8.586, 3.567, 9.917], [8.836, 8.142, 8.138], [10.008, 1.694, 3.171], [4.134, 10.019, 8.308], [11.056, 11.146, 10.311], [6.348, 6.207, 0.887], [7.047, 1.435, 2.824], [2.357, 8.317, 1.673], [1.909, 11.114, 8.71], [9.423, 10.231, 1.289], [10.9, 10.925, 4.521], [8.341, 0.282, 4.713], [11.258, 7.46, 1.537], [7.316, 3.033, 0.769], [5.489, 6.748, 4.997], [3.803, 2.065, 8.082], [5.088, 3.095, 2.142], [3.3, 0.303, 5.97], [11.074, 6.824, 7.581], [8.766, 4.189, 7.434], [6.156, 8.605, 7.58], [4.224, 8.938, 5.864], [1.535, 6.418, 9.637], [8.973, 5.543, 1.274], [3.731, 4.259, 6.73], [3.581, 1.681, 3.784], [3.844, 10.497, 1.782], [8.287, 7.871, 1.636], [10.281, 1.821, 5.735], [1.658, 6.235, 3.104], [4.466, 6.638, 10.394], [11.348, 4.279, 2.805], [4.264, 8.344, 3.341], [6.122, 3.526, 7.82], [4.995, 8.442, 0.786], [3.664, 7.371, 7.935], [10.833, 4.794, 9.127], [11.093, 0.11, 7.542], [7.336, 5.912, 3.318], [5.606, 0.01, 4.501], [9.447, 8.934, 3.64], [1.545, 4.15, 4.885], [10.427, 2.44, 8.34], [6.983, 4.702, 5.614], [0.698, 8.604, 3.811], [8.55, 1.071, 10.908], [11.31, 9.166, 8.547], [8.578, 9.875, 10.017], [7.954, 7.179, 5.62], [5.125, 2.202, 5.804], [2.601, 3.864, 2.535], [1.612, 5.163, 7.437], [10.017, 2.949, 0.618], [3.002, 6.753, 5.321], [3.098, 1.611, 1.236], [7.241, 10.094, 2.859]], "Si": [[4.2, 7.701, 4.8], [6.984, 6.147, 4.86], [3.568, 2.602, 2.448], [4.05, 0.383, 0.764], [4.6, 8.745, 7.412], [8.417, 8.326, 9.863], [5.683, 7.276, 11.207], [4.765, 2.985, 7.165], [1.134, 7.652, 2.532], [8.629, 2.615, 11.236], [9.625, 3.788, 8.735], [9.865, 0.831, 4.496], [7.039, 0.105, 3.739], [10.755, 9.304, 4.495], [0.549, 5.831, 8.544], [6.276, 2.132, 1.589], [7.656, 6.282, 1.809], [1.444, 4.658, 3.363], [11.044, 1.65, 7.115], [3.865, 8.879, 1.87], [4.396, 0.982, 4.999], [3.139, 10.264, 9.555], [10.424, 8.277, 7.53], [7.207, 4.6, 7.231], [8.603, 9.364, 2.335], [0.224, 10.714, 8.895]]}}, "run_times": ["melt and quench on the learned potential PET-MAD-S 1.6, 4 runs (98 to 101 atoms): 3,274 to 3,448 s each on 4 vCPUs (Intel Xeon).", "r²SCAN+rVV10 relaxation in VASP, 6 runs (98 to 101 atoms): 310 to 421 s each on 16 vCPUs (AMD EPYC, Intel Xeon).", "r²SCAN response to a field in VASP, 4 runs (101 atoms): 660 to 1,147 s each on 16 vCPUs (AMD EPYC, Intel Xeon).", "r²SCAN response to a field in VASP (again, by damped steps, as the Born charges had missed their sum rule), 2 runs (101 atoms): 1,655 to 1,709 s each on 16 vCPUs (AMD EPYC).", "r²SCAN+rVV10 force constants in VASP, 4 runs (101 atoms): 581 to 666 s each on 16 vCPUs (AMD EPYC).", "r²SCAN+rVV10 elastic constants in VASP, 6 runs (98 to 101 atoms): 578 to 1,031 s each on 16 vCPUs (AMD EPYC, Intel Xeon).", "HSE06 levels in VASP, 4 runs (101 atoms): 96 to 204 s each on 16 vCPUs (AMD EPYC, Intel Xeon).", "r²SCAN optical spectrum in VASP, 4 runs (101 atoms): 370 to 438 s each on 16 vCPUs (AMD EPYC, Intel Xeon).", "melt and quench on the learned potential PET-MAD-S 1.6 (with VASP's single points, to correct its pressure), 2 runs (101 atoms): 5,660 to 5,827 s each on 4 vCPUs (AMD EPYC)."]}